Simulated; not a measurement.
{"step": "CH3CH2OH* → CH2CH2OH* + H*", "covered_by": "CO*, 10 in the cell, or 9.8 a nm²", "face": "Ru(0001)", "about": "Part of a network of reactions for the thermal atomic layer deposition of Ru on itself. The slab was cut from the crystal at rev-vdW-DF2's lattice (a = 2.711, c = 4.276 Å), and is 6.4 Å thick, with its lowest 50% of atoms held. In rev-vdW-DF2's tests of this slab with Cl, CO and an adatom, a finer k-mesh than the energies' moved an energy of adsorption by up to 0.01 eV (0.5%), a wider cell (where the site was the same) by 0.01 eV (0.6%), and more held layers by 0.07 eV (3.3%), where the percentages are of those energies' mean size.", "method": "Plane-wave PAW DFT in our DFT code. rev-vdW-DF2 made the structures and vibrations, from starts that learned potentials proposed, and r²SCAN+rVV10, optB88-vdW and RPBE are single points on those structures. optB88-vdW is close kin to rev-vdW-DF2, so their agreement shows little. RPBE has no dispersion, so it binds large fragments too weakly, to the slab and to each other. A star marks what is adsorbed. Energies are electronic, with no zero-point energy unless they say so. PET-MAD ran with D3 dispersion. The slab is Ru64, with its lowest 32 atoms held, in a cell of 1.02 nm² by 25 Å, with a dipole correction. Its k-mesh is 2×2 shifted for structures and 3×3 shifted for energies, which are extrapolated from a Gaussian smearing of 0.2 eV. Each energy had a search for lower electronic states. rev-vdW-DF2's also tested for a magnet, and the other methods have spin only where it found one. In a bond or a structure the slab's atoms are marked (s) and the layer's (l), and z is from the slab's highest atom under the layer alone. Atoms count as bonded within 1.22 times the sum of their covalent radii plus 0.1 Å, and hollows of different stacking aren't told apart. Wavenumbers are with the slab held still, so by the reduced mass the stretch of a bond to one of its atoms is too low, by up to about half where that atom is much the lighter. The layer is held still too, so the stretch of a heavy atom's bond to one of its light atoms can be several times too low. The layer's copies are spectators, and whatever the equation names is added to them. Every structure has that same count, which stay whole on the slab but are arranged anew, and its energy is taken against the layer alone, as its own search arranged it, which needn't be the lowest way. What is added can squeeze the spectators into the rest of a small cell, which can cost more than on a wide face at this coverage. Only a metal atom that is added, bare or in a complex, may bond to spectators, and not if one of its ligands is their like. Any other bond to one counts as another species, and so as another step. Whether such a layer would form, or last at a process's temperature, isn't tested here. Each reactant and product is at its lowest found, in a cell of its own with the whole layer.", "the_layer_alone_in_rev-vdW-DF2": {"copies_by_their_bonds": {"C to 3 Ru": 7, "C to 1 Ru": 3}}, "search": "The learned potential PET-MAD began 18 scans and 40 guesses with the bonds half made, tried tops in 112 further arrangements of the spectators, and refined the lowest. DFT tried 3 of its lowest paths, and a lower one may exist. Moves between sites, of the spectators too, are taken to be faster than the step.", "known_errors": ["Against 15 barriers of small molecules on Ru, Rh, Ir and NiAl, derived from measurements (three are those of functionals that match molecular beams, one of them RPBE), the mean absolute error was 0.41 eV (46% of the mean size) in rev-vdW-DF2, 0.50 (55%) in r²SCAN+rVV10, 0.35 (39%) in optB88-vdW and 0.16 (18%) in RPBE. On average rev-vdW-DF2 put the 7 from the gas 0.56 eV (77%) too low, the 5 splittings on the surface 0.29 eV (31%) too low and the 3 recombinations 0.28 eV (22%) too high. In rev-vdW-DF2, 29 differences between them of over 0.2 eV (0.87 on average) were 58% off, and 86% had the right sign. So rev-vdW-DF2 missed our pass mark (0.2 eV and 25%, with differences under 50% off and 85% right in sign). RPBE met it. Trends between faces are barely tested. No measured case had a halogen, a precursor or a large ligand, or was on Mo or a silicide.", "That check is of clean faces. Among spectators only two values were checked, water's binding among O on Ru and CO's barrier to burning among O on Rh (with 0.44 of a layer, against the measured 0.5), and the mean absolute error was 0.18 eV (20% of the mean size) in rev-vdW-DF2, 0.33 (37%) in r²SCAN+rVV10, 0.18 (21%) in optB88-vdW and 0.27 (30%) in RPBE. These are too few for a pass.", "A lower arrangement may exist. A fragment that is no step's reactant has seldom had such a start.", "Of 161 random states and tops on covered faces, a search twice as long from another seed found one lower by over 0.1 eV for 29 (18%), by 1.12 eV at most, and only a higher one for 25. It found one for 1 of the 2 that had none.", "In 14 random cases with no spin in the narrower cells, VASP's r²SCAN+rVV10 gave the saddles' heights over their two ends within 0.008 eV of this program's on average (1.0% of their mean size), and 0.04 eV at worst."], "outcome": "The top is a saddle that was converged on DFT's forces, with a negative curvature along its mode. DFT relaxations from its two sides gave the structures before and after it. Those could stop at 0.05 eV/Å, so either may be a shelf and no true minimum.", "top_above_the_reactants_eV": {"covered": {"rev-vdW-DF2": 1.09, "r²SCAN+rVV10": 1.02, "optB88-vdW": 1.25, "RPBE": 1.69, "range": "0.67 eV, 53% of their mean size (0.23 eV without RPBE)"}, "clean": {"rev-vdW-DF2": 0.59, "r²SCAN+rVV10": 0.56, "optB88-vdW": 0.7, "RPBE": 0.87}}, "top_above_the_free_molecule_eV": {"covered": {"rev-vdW-DF2": 0.0, "r²SCAN+rVV10": -0.25, "optB88-vdW": 0.07, "RPBE": 1.87, "range": "2.12 eV, 387% of their mean size (0.32 eV without RPBE)", "signs": "differ"}, "clean": {"rev-vdW-DF2": -0.24, "r²SCAN+rVV10": -0.45, "optB88-vdW": -0.17, "RPBE": 0.84}}, "top_above_the_products_eV": {"covered": {"rev-vdW-DF2": 1.05, "r²SCAN+rVV10": 1.09, "optB88-vdW": 1.05, "RPBE": 0.93, "range": "0.16 eV, 16% of their mean size (0.04 eV without RPBE)"}, "clean": {"rev-vdW-DF2": 0.85, "r²SCAN+rVV10": 0.95, "optB88-vdW": 0.81, "RPBE": 0.74}}, "reaction_energy_eV": {"covered": {"rev-vdW-DF2": 0.04, "r²SCAN+rVV10": -0.08, "optB88-vdW": 0.2, "RPBE": 0.76, "range": "0.84 eV, 311% of their mean size (0.28 eV without RPBE)", "signs": "differ"}, "clean": {"rev-vdW-DF2": -0.26, "r²SCAN+rVV10": -0.38, "optB88-vdW": -0.11, "RPBE": 0.13}}, "rise_of_the_top_from_the_clean_face_eV": {"rev-vdW-DF2": 0.24, "r²SCAN+rVV10": 0.21, "optB88-vdW": 0.24, "RPBE": 1.03, "range": "0.82 eV, 191% of their mean size (0.03 eV without RPBE)", "signs": "agree"}, "rates": {"about": "By transition-state theory, at kT/h over the highest in free energy of the top and the two sides, with no tunnelling, diffusion or count of equivalent paths. Where two fragments meet, a constant is per site, and is to be multiplied by both coverages. The adsorbate's atoms vibrate harmonically on a rigid slab, with imaginary modes and those under 50 cm⁻¹ raised to that, which understates the entropy of what is loosely bound. They leave out the layer's own vibrations and the entropy of its arrangements.", "°C": [200, 300, 400], "forward": {"rev-vdW-DF2_zero_point_change_to_the_top_eV": -0.17, "rev-vdW-DF2_prefactor_over_the_top_at_300_°C_per_s": "1.4e+12", "log10_rate_constant_per_s": {"rev-vdW-DF2": [2.3, 4.0, 5.3], "r²SCAN+rVV10": [3.1, 4.7, 5.8], "optB88-vdW": [0.6, 2.7, 4.1], "RPBE": [-4.0, -1.2, 0.8], "range": [7.1, 5.9, 5.0], "range_without_RPBE": [2.5, 2.0, 1.7]}}, "backward": {"rev-vdW-DF2_zero_point_change_to_the_top_eV": 0.0, "rev-vdW-DF2_prefactor_over_the_top_at_300_°C_per_s": "1.2e+13", "log10_rate_constant_per_s": {"rev-vdW-DF2": [1.8, 3.8, 5.3], "r²SCAN+rVV10": [1.4, 3.5, 4.9], "optB88-vdW": [1.9, 3.9, 5.3], "RPBE": [3.1, 4.9, 6.2], "range": [1.7, 1.4, 1.3], "range_without_RPBE": [0.5, 0.4, 0.4]}}, "from_the_gas": {"about": "Of an ideal gas that is trapped at every collision, and then either leaves or takes this step, on 15 sites a nm². It assumes a free way to where the path begins, which may be a ready hole in the layer, so the real chance may be orders of magnitude lower.", "collisions_per_site_and_s_at_10_Pa": [12000.0, 11000.0, 10000.0], "log10_chance_per_collision_if_the_way_in_is_free": {"rev-vdW-DF2": [-4.5, -4.6, -4.6], "r²SCAN+rVV10": [-1.9, -2.4, -2.8], "optB88-vdW": [-5.3, -5.2, -5.1], "RPBE": [-24.4, -21.0, -18.6], "range": [22.5, 18.6, 15.8], "range_without_RPBE": [3.4, 2.8, 2.3]}}}, "in_rev-vdW-DF2": {"apart": {"CH3CH2OH*": "O to 1 Ru", "CH2CH2OH*": "C to 2 Ru; H to 1 Ru; O to 1 Ru", "H*": "H to 3 Ru"}, "along_the_path": {"before": {"eV_against_the_top_on_the_structures_mesh": -0.95, "parting_C1–H2_Å": 1.11, "bonded": "O to 1 Ru"}, "top": {"eV_against_the_top_on_the_structures_mesh": 0.0, "parting_C1–H2_Å": 1.5, "bonded": "C to 1 Ru; H to 1 Ru; O to 1 Ru"}, "after": {"eV_against_the_top_on_the_structures_mesh": -0.52, "parting_C1–H2_Å": 2.32, "bonded": "C to 2 Ru; H to 3 Ru; H to 1 Ru; O to 1 Ru"}}, "at_the_top": {"bonds_to_the_slab_Å": {"C1–Ru(s)": [2.38], "H2–Ru(s)": [1.68], "O8–Ru(s)": [2.18]}, "own_bonds_Å": {"C1–H3": 1.12, "C1–H4": 1.11, "C1–C5": 1.51, "C5–H6": 1.1, "C5–H7": 1.1, "C5–O8": 1.44, "O8–H9": 0.98}, "bader_charge_e": 0.09, "bader_charges_e": {"C1": -0.16, "H2": -0.0, "H3": 0.01, "H4": 0.09, "C5": 0.46, "H6": 0.09, "H7": 0.07, "O8": -1.09, "H9": 0.61}, "work_function_eV": {"the_layer_alone": 6.91, "with_it": 6.15}, "wavenumbers_cm-1": "855i 134 161 184 264 290 316 368 498 614 710 902 948 1033 1141 1177 1231 1262 1374 1380 1440 1762 2770 2908 2929 3029 3480", "to_the_nearest_spectators_Å": ["H6–O(l) 2.11", "H9–O(l) 2.13", "H2–C(l) 2.40"], "structure_Å": "C1 0.00 0.00 2.18; H2 -1.20 -0.17 1.30; H3 0.28 1.06 1.97; H4 -0.83 0.12 2.91; C5 1.12 -0.69 2.94; H6 0.76 -1.60 3.44; H7 1.49 0.03 3.69; O8 2.22 -1.02 2.07; H9 2.93 -1.49 2.56; Ru(s) -0.44 -1.06 0.09; Ru(s) 2.22 -1.09 -0.11; O(l) -0.67 -2.90 2.58; O(l) 4.76 -2.59 2.60; C(l) -3.32 -1.17 1.83"}}, "notes": ["In RPBE the reactant lies above the free molecule at this structure, so barriers and rates from that state mean little there."], "doubts": ["The barrier to getting through the layer from the gas has no estimate here, and may be what limits this step."], "run_times": ["a search for a fragment's layers with the learned potential PET-MAD (104 atoms): 2,716 s on 16 vCPUs (AMD EPYC).", "anneals by molecular dynamics, and relaxations with a learned potential, and not DFT (84 atoms): 67 s on one shared H100.", "relaxations with a learned potential, and not DFT (84 atoms): 2 s on one shared H100.", "rev-vdW-DF2 relaxation of a slab in our DFT code, 4 runs (84 atoms): 60 to 220 s each on 16 vCPUs (AMD EPYC, Intel Xeon).", "rev-vdW-DF2 single point on a slab in our DFT code, with a search for lower electronic states, 4 runs (84 to 93 atoms): 28 to 347 s each on 16 vCPUs (AMD EPYC).", "a search for a fragment's poses with the learned potential PET-MAD (73 atoms): 153 s on 16 vCPUs (AMD EPYC).", "a search for a step's saddles with the learned potential PET-MAD, 2 runs (73 to 93 atoms): 321 to 2,411 s each on 16 vCPUs (AMD EPYC, Intel Xeon).", "a search for a fragment's poses among spectators with the learned potential PET-MAD (93 atoms): 685 s on 16 vCPUs (Intel Xeon).", "rev-vdW-DF2 search for a saddle and its ends in our DFT code, with the learned potential PET-MAD choosing the steps (93 atoms): 2,288 s on 16 vCPUs (Intel Xeon).", "r²SCAN+rVV10 single point on a slab in our DFT code, with a search for lower electronic states, 2 runs (84 to 93 atoms): 195 to 264 s each on 16 vCPUs (AMD EPYC, Intel Xeon).", "optB88-vdW single point on a slab in our DFT code, with a search for lower electronic states, 2 runs (84 to 93 atoms): 68 to 328 s each on 16 vCPUs (AMD EPYC, Intel Xeon).", "RPBE single point on a slab in our DFT code, with a search for lower electronic states, 2 runs (84 to 93 atoms): 42 to 48 s each on 16 vCPUs (AMD EPYC).", "rev-vdW-DF2 force constants of an adsorbate by finite differences in our DFT code, 2 runs (93 atoms): 494 to 624 s each on 16 vCPUs (AMD EPYC, Intel Xeon)."]}